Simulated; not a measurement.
{"formula": "GdNpPO", "space_group": "Pmc2_1", "property": "Bader charges", "method": {"name": "r²SCAN, with Bader's analysis of the density", "program": "our DFT code", "known_error": "In our tests on over 100 crystals, our DFT code's and VASP's mean charges of an element differed by 0.01 e in the median, and by about 0.3 e at most, in perchlorates, where our DFT code's match a calculation with all the electrons."}, "notes": ["A Bader charge is not an oxidation state: in a salt it's usually smaller, and in an alloy it also counts how the atoms share the space.", "Our own script averages the atoms' charges, and gives any maximum of the density on a bond between two like atoms of a non-metal or metalloid to those atoms.", "The values leave out spin–orbit coupling.", "The remaining notes are on the crystal's structure and ground state.", "A partly filled 5f shell has several states in r²SCAN, and a calculation can end in one that is up to 0.1 eV per atom above the lowest, with another gap and another ranking of the magnetic orders.", "The ground state's moments on neptunium are the spins alone, without the orbital moments that spin–orbit coupling brings. The real moments on neptunium, and their order, may be quite different, or they may vanish.", "r²SCAN puts the filled 5f levels of neptunium too high and the empty ones too low, so the real gap may be much wider than r²SCAN's.", "The ground state's two gaps alone don't show whether spin–orbit coupling has inverted the bands.", "r²SCAN can choose the wrong magnetic order, or give one to a crystal that really has none."], "caution": "The crystal's structure or ground state is in some doubt; see the notes after the results.", "values": {"mean_charges_e": {"Gd": 1.57, "Np": 1.59, "P": -1.72, "O": -1.43}, "mean_basin_volumes_Å3": {"Gd": 20.3, "Np": 25.4, "P": 33.3, "O": 14.8}}, "structure": {"cell": {"a": 4.194, "b": 7.749, "c": 5.779}, "sites": [["Gd", "2a", 0, 0.1221, 0], ["Np", "2b", 0.5, 0.298, 0.4539], ["P", "2b", 0.5, 0.3438, 0.9529], ["O", "2a", 0, 0.1691, 0.3929]], "relaxed_in": "r²SCAN", "starting_structure": "a calculated one from the Open Quantum Materials Database"}, "ground_state": {"method": "r²SCAN", "program": "our DFT code", "energy_above_hull_meV_per_atom": 277, "magnetic_order": "antiferromagnetic"}, "notes_on_the_results": {"notes": ["The remaining notes are on the crystal's structure and ground state.", "In its magnetic order, a distortion shifts atoms by up to 0.02 Å, which is averaged out in the structure that is given."]}, "run_times": {"this_property": ["Our DFT code, r²SCAN single point with Bader charges (16 atoms, 120 k-points, spin-polarised): 2.5 min on 16 vCPUs (Intel Xeon)."]}}